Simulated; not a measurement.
{"material": "amorphous Hf₀.₇Ta₀.₃O₂.₁₅ on Si₃Ge", "family": "amorphous insulators on silicon, germanium and other cubic channels", "design": {"channel": "Si3Ge", "host": "Hf", "guest": "Ta", "share": 0.3, "nitrogen": 0}, "what": "one periodic stack of amorphous Hf₀.₇Ta₀.₃O₂.₁₅ and Si₃Ge(001), with two interfaces", "formula": "Hf24Ta10Ge24O89Si64", "method": "A stack is periodic, with two abrupt interfaces on Si₃Ge(001), and has no native oxide, interlayer, hydrogen or fixed charge. The insulator has just enough extra anions to take the electrons of the faces' cut bonds. The channel is an unstrained, ordered cell of eight atoms, and not a random alloy. The insulator was melted and quenched between the faces by the learned potential PET-MAD, with every mass set to 25 u, under restraints that keep the channel whole, its back bonds free of anions, the anions apart and the film unpolarised. Then r²SCAN relaxed it for up to about eight steps at one k-point, with the channel's inner planes held, and lined up the two sides by the potentials at their atoms. The insulator's edges are medians over 6 cells of the glass alone, which PET-MAD quenched and r²SCAN relaxed. They are from PBE0 with 1/ε∞ of exact exchange, in one snapshot of PET-MAD's zero-point and 300 K vibrations. The channel's edges are HSE06's at r²SCAN's lattice, with the valence edge raised as spin–orbit coupling raises r²SCAN's. The code is our DFT code, but for the channel's lattice and spin–orbit shift and the glass's ε∞, which are VASP's.", "check_against_measurements": {"summary": "This method failed its check, against internal photoemission from one group on 12 channels and photoemission from seven groups on silicon. Between channels, a change in the insulator's conduction edge over the channel's valence edge was 0.68 eV off (root mean square), where 0.5 was allowed and predicting no change gives 0.70. A change of insulator was 0.69 eV off for electrons, against 0.64, and 0.87 for holes, against 0.92. Without silica, both were about twice as far off as predicting no change. Against internal photoemission, the conduction edges of insulators other than silica lay 0.5 eV too low on silicon, on average, and 0.5 eV too high on germanium. Barriers for holes were 0.7 eV too high on average, and Al₂O₃'s and HfO₂'s on silicon 0.9 to 2.3 eV too high. Nine of the alloy channels weren't compared, SiGe among them. The channel's gap, which the barrier for electrons subtracts, is unchecked, as are the density, the permittivity and the bonds.", "properties": {}}, "caveats": ["The potential feels no long-range field, and it sets where the ions near the interface end up, and so the interface's dipole. Melting eight pairs again in r²SCAN moved their mean barriers by up to 0.7 eV, and the standard errors leave that out.", "A stack has a gap if r²SCAN gives it over 0.3 eV at its one k-point. The others are averaged in, and the mean is unsound if they are the majority.", "By our own rule, a cell is partly crystallised if its cations' strongest Bragg peak is over half a perfect crystal's. Glassy ones have 0.15 to 0.4 of it, and some lie between.", "The hybrid's gaps of these glasses can miss those of real films by about 2 eV either way. Silica's is 9.9 eV against a measured 8.9 (Afanas'ev and Stesmans, 2000)."], "against_photoemission": "This very pair wasn't compared. In the check's HfO₂ on Si, the insulator's conduction edge over the channel's valence edge is 0.65 eV below the median of 3 series of measurements (whose values span 0.1 eV), and the barrier for holes is 1.12 eV above the median of 6 series of measurements (whose values span 0.6 eV). In the check's Hf₀.₇Si₀.₃O₂ on Si, the insulator's conduction edge over the channel's valence edge is 0.37 eV below the median of 2 series of measurements (whose values span 0.5 eV), and the barrier for holes is 1.20 eV above the median of 2 series of measurements (whose values span 0.6 eV). In the check's Hf₀.₉Si₀.₁O₂ on Si, the insulator's conduction edge over the channel's valence edge is 0.25 eV below one group's measured value, and the barrier for holes is 0.63 eV above one group's measured value. This design may miss by another amount.", "this_stack": {"electron_barrier_ev": 1.289, "hole_barrier_ev": 3.54, "r2scan_gap_at_one_k_point_ev": 0.035}, "mean_of_all_stacks": {"electron_barrier_ev": 1.363, "hole_barrier_ev": 3.481, "percent_with_a_gap": 90.0}, "partly_crystallised": false, "strongest_bragg_peak_of_the_cations": 0.217, "mean_atom_of_the_channel_faces": {"bonds_to_insulator_anions": 2.062, "bonds_to_insulator_cations": 0.0, "bonds_along_the_face": 0.0, "share_with_under_four_bonds": 0.062}, "largest_force_left_ev_angstrom": 0.085, "quench_ps": 13.8, "structure_from_learned_potential": {"lattice_angstrom": [[10.99, 0.0, 0.0], [0.0, 10.99, 0.0], [0.0, 0.0, 31.783]], "sites_fractional": [["Si", 0.9818, 0.9732, 0.4353], ["Si", 0.2568, 0.2859, 0.4391], ["Si", 0.0336, 0.5383, 0.4333], ["Si", 0.2417, 0.7352, 0.4331], ["Si", 0.5379, 0.0485, 0.4386], ["Si", 0.7608, 0.2322, 0.436], ["Si", 0.4774, 0.4747, 0.439], ["Si", 0.7812, 0.764, 0.4369], ["Ge", 0.1278, 0.3843, 0.3897], ["Si", 0.3786, 0.14, 0.396], ["Ge", 0.1271, 0.8727, 0.3907], ["Si", 0.3819, 0.6215, 0.3921], ["Ge", 0.6299, 0.3718, 0.3956], ["Si", 0.885, 0.1203, 0.3899], ["Ge", 0.626, 0.8775, 0.3969], ["Si", 0.884, 0.6334, 0.39], ["Si", 0.0025, 0.2521, 0.3471], ["Ge", 0.2566, 0.0068, 0.3493], ["Si", 0.0037, 0.7522, 0.345], ["Ge", 0.2558, 0.5057, 0.3452], ["Si", 0.5018, 0.2536, 0.348], ["Ge", 0.7505, 0.9989, 0.3473], ["Si", 0.5027, 0.7529, 0.3492], ["Ge", 0.7521, 0.5013, 0.3488], ["Si", 0.1236, 0.1264, 0.3026], ["Si", 0.3764, 0.3736, 0.3026], ["Si", 0.1236, 0.6264, 0.3026], ["Si", 0.3764, 0.8736, 0.3026], ["Si", 0.6236, 0.1264, 0.3026], ["Si", 0.8764, 0.3736, 0.3026], ["Si", 0.6236, 0.6264, 0.3026], ["Si", 0.8764, 0.8736, 0.3026], ["Si", 0.9986, 0.0014, 0.2603], ["Si", 0.2514, 0.2486, 0.2603], ["Si", 0.9986, 0.5014, 0.2603], ["Si", 0.2514, 0.7486, 0.2603], ["Si", 0.4986, 0.0014, 0.2603], ["Si", 0.7514, 0.2486, 0.2603], ["Si", 0.4986, 0.5014, 0.2603], ["Si", 0.7514, 0.7486, 0.2603], ["Ge", 0.1236, 0.3736, 0.2171], ["Si", 0.3764, 0.1264, 0.2171], ["Ge", 0.1236, 0.8736, 0.2171], ["Si", 0.3764, 0.6264, 0.2171], ["Ge", 0.6236, 0.3736, 0.2171], ["Si", 0.8764, 0.1264, 0.2171], ["Ge", 0.6236, 0.8736, 0.2171], ["Si", 0.8764, 0.6264, 0.2171], ["Si", 0.9986, 0.2486, 0.1729], ["Ge", 0.2514, 0.0014, 0.1729], ["Si", 0.9986, 0.7486, 0.1729], ["Ge", 0.2514, 0.5014, 0.1729], ["Si", 0.4986, 0.2486, 0.1729], ["Ge", 0.7514, 0.0014, 0.1729], ["Si", 0.4986, 0.7486, 0.1729], ["Ge", 0.7514, 0.5014, 0.1729], ["Si", 0.1236, 0.1264, 0.1297], ["Si", 0.3764, 0.3736, 0.1297], ["Si", 0.1236, 0.6264, 0.1297], ["Si", 0.3764, 0.8736, 0.1297], ["Si", 0.6236, 0.1264, 0.1297], ["Si", 0.8764, 0.3736, 0.1297], ["Si", 0.6236, 0.6264, 0.1297], ["Si", 0.8764, 0.8736, 0.1297], ["Si", 0.0035, 0.9994, 0.084], ["Si", 0.2508, 0.2475, 0.088], ["Si", 0.9996, 0.5009, 0.0882], ["Si", 0.2454, 0.7493, 0.0831], ["Si", 0.4976, 0.9981, 0.0892], ["Si", 0.7558, 0.244, 0.0867], ["Si", 0.4944, 0.4997, 0.0897], ["Si", 0.7543, 0.7437, 0.0897], ["Ge", 0.1287, 0.3801, 0.0466], ["Si", 0.3599, 0.1043, 0.0477], ["Ge", 0.118, 0.8693, 0.0352], ["Si", 0.3696, 0.609, 0.0431], ["Ge", 0.6051, 0.3559, 0.0508], ["Si", 0.8878, 0.1345, 0.0395], ["Ge", 0.6169, 0.8606, 0.0498], ["Si", 0.8778, 0.6249, 0.0459], ["Si", 0.0238, 0.2609, 0.9951], ["Ge", 0.2418, 0.0161, 0.9871], ["Si", 0.9899, 0.7263, 0.9922], ["Ge", 0.3339, 0.4646, 0.9826], ["Si", 0.4839, 0.2253, 0.007], ["Ge", 0.7731, 0.9631, 0.0098], ["Si", 0.5188, 0.7156, 0.0047], ["Ge", 0.7233, 0.5012, 0.0136], ["Ta", 0.8646, 0.3428, 0.7962], ["O", 0.0992, 0.9485, 0.7236], ["O", 0.8788, 0.8518, 0.9856], ["O", 0.7705, 0.0887, 0.6224], ["Ta", 0.1612, 0.4521, 0.8231], ["O", 0.2391, 0.7238, 0.7223], ["O", 0.7541, 0.6764, 0.5692], ["O", 0.7014, 0.7091, 0.9136], ["O", 0.8177, 0.1636, 0.9247], ["O", 0.4423, 0.7455, 0.8753], ["O", 0.6236, 0.2511, 0.8961], ["Hf", 0.6272, 0.6369, 0.5216], ["O", 0.2212, 0.8891, 0.882], ["O", 0.3773, 0.4479, 0.6248], ["Ta", 0.3794, 0.907, 0.8649], ["O", 0.8459, 0.9815, 0.7361], ["Hf", 0.0633, 0.8006, 0.8623], ["O", 0.4745, 0.0177, 0.4827], ["Hf", 0.9449, 0.144, 0.6088], ["O", 0.0032, 0.4888, 0.4813], ["O", 0.1615, 0.2671, 0.4788], ["O", 0.4891, 0.2947, 0.8122], ["O", 0.155, 0.0783, 0.7857], ["Hf", 0.0506, 0.5366, 0.9268], ["O", 0.9623, 0.0484, 0.6664], ["Hf", 0.4366, 0.6398, 0.8169], ["O", 0.654, 0.4808, 0.89], ["O", 0.3572, 0.6847, 0.6445], ["O", 0.7092, 0.3277, 0.7665], ["O", 0.5701, 0.1499, 0.9754], ["Hf", 0.7942, 0.9725, 0.677], ["O", 0.5488, 0.7883, 0.5189], ["Hf", 0.3199, 0.1544, 0.789], ["O", 0.3657, 0.7763, 0.5718], ["O", 0.3472, 0.26, 0.8951], ["Hf", 0.3987, 0.8877, 0.5157], ["O", 0.9936, 0.296, 0.6327], ["O", 0.1011, 0.8248, 0.8029], ["O", 0.0723, 0.0055, 0.6], ["Hf", 0.9177, 0.0856, 0.8778], ["O", 0.8762, 0.8746, 0.4488], ["O", 0.2711, 0.5608, 0.5265], ["O", 0.0244, 0.4358, 0.5558], ["Hf", 0.0907, 0.9555, 0.536], ["O", 0.1267, 0.51, 0.6753], ["O", 0.071, 0.7766, 0.5351], ["Ta", 0.2032, 0.6583, 0.6689], ["O", 0.1142, 0.6358, 0.8785], ["O", 0.0871, 0.6106, 0.9853], ["O", 0.135, 0.1704, 0.9773], ["Hf", 0.6324, 0.0782, 0.9205], ["O", 0.3676, 0.8149, 0.8058], ["Hf", 0.5275, 0.6283, 0.9148], ["O", 0.4655, 0.7503, 0.9594], ["O", 0.8501, 0.2778, 0.4742], ["Ta", 0.8192, 0.8374, 0.9215], ["O", 0.7538, 0.9658, 0.8843], ["Ta", 0.7448, 0.6768, 0.6262], ["O", 0.5992, 0.0239, 0.6768], ["Hf", 0.3546, 0.5886, 0.5808], ["O", 0.3716, 0.306, 0.9882], ["O", 0.5389, 0.5302, 0.4801], ["O", 0.7536, 0.6838, 0.4778], ["O", 0.484, 0.9844, 0.9035], ["Ta", 0.9871, 0.0459, 0.7659], ["O", 0.8073, 0.5011, 0.8136], ["Hf", 0.5882, 0.1263, 0.6158], ["O", 0.0797, 0.1505, 0.8879], ["O", 0.8562, 0.2663, 0.8477], ["O", 0.2614, 0.5783, 0.8057], ["O", 0.9459, 0.7051, 0.9406], ["Hf", 0.4333, 0.0802, 0.6954], ["O", 0.1586, 0.5922, 0.5988], ["Hf", 0.0266, 0.4709, 0.621], ["O", 0.0404, 0.0171, 0.4793], ["O", 0.0179, 0.4323, 0.7923], ["O", 0.5519, 0.3805, 0.6957], ["O", 0.4983, 0.5154, 0.7713], ["O", 0.9323, 0.0118, 0.8191], ["O", 0.2437, 0.3178, 0.8058], ["O", 0.623, 0.6585, 0.8326], ["Hf", 0.4418, 0.8514, 0.6209], ["O", 0.6444, 0.5467, 0.6463], ["Hf", 0.1828, 0.2648, 0.9184], ["O", 0.5985, 0.7828, 0.633], ["O", 0.4521, 0.4921, 0.946], ["Hf", 0.0036, 0.3057, 0.5067], ["O", 0.3846, 0.0512, 0.832], ["O", 0.4519, 0.1983, 0.6491], ["O", 0.3678, 0.3788, 0.4526], ["Hf", 0.486, 0.3491, 0.8724], ["O", 0.1346, 0.6411, 0.4533], ["O", 0.7049, 0.944, 0.9583], ["O", 0.6274, 0.6194, 0.9916], ["O", 0.8856, 0.4992, 0.8963], ["Hf", 0.7868, 0.3482, 0.9149], ["Hf", 0.1021, 0.5985, 0.5284], ["O", 0.6184, 0.302, 0.6016], ["O", 0.8234, 0.81, 0.6575], ["Hf", 0.1235, 0.9534, 0.66], ["Ta", 0.7647, 0.6036, 0.8589], ["O", 0.2583, 0.9849, 0.5385], ["O", 0.4297, 0.2205, 0.7393], ["O", 0.4306, 0.5216, 0.865], ["O", 0.3498, 0.0046, 0.7462], ["O", 0.8866, 0.5713, 0.6334], ["O", 0.9799, 0.1678, 0.5478], ["O", 0.5008, 0.9959, 0.587], ["O", 0.304, 0.8, 0.4731], ["O", 0.9738, 0.9214, 0.9038], ["O", 0.9888, 0.3385, 0.9521], ["O", 0.6539, 0.1369, 0.4516], ["Ta", 0.5384, 0.416, 0.6364], ["Ta", 0.5424, 0.3603, 0.7559], ["O", 0.1198, 0.4006, 0.8784], ["O", 0.0973, 0.7823, 0.6523], ["O", 0.2071, 0.4382, 0.9491], ["O", 0.9391, 0.2107, 0.7637], ["O", 0.5283, 0.5509, 0.5707], ["Hf", 0.2317, 0.8633, 0.7628], ["O", 0.3191, 0.963, 0.6605], ["O", 0.7562, 0.4089, 0.9702], ["O", 0.8753, 0.7418, 0.8625]]}, "structure_after_r2scan": {"lattice_angstrom": [[10.99, 0.0, 0.0], [0.0, 10.99, 0.0], [0.0, 0.0, 31.783]], "sites_fractional": [["Si", 0.9804, 0.9796, 0.4322], ["Si", 0.2556, 0.2917, 0.4375], ["Si", 0.03, 0.5422, 0.4313], ["Si", 0.2387, 0.7386, 0.4292], ["Si", 0.5328, 0.0527, 0.436], ["Si", 0.7575, 0.2347, 0.4334], ["Si", 0.4752, 0.4815, 0.4349], ["Si", 0.7808, 0.7693, 0.4336], ["Ge", 0.1232, 0.3861, 0.3888], ["Si", 0.3758, 0.1437, 0.3946], ["Ge", 0.1261, 0.8787, 0.3886], ["Si", 0.3793, 0.6249, 0.3895], ["Ge", 0.6283, 0.3756, 0.3941], ["Si", 0.8827, 0.1246, 0.3881], ["Ge", 0.6213, 0.8799, 0.3963], ["Si", 0.8812, 0.635, 0.3883], ["Si", 0.0022, 0.2525, 0.346], ["Ge", 0.2582, 0.0095, 0.3478], ["Si", 0.0039, 0.7534, 0.3444], ["Ge", 0.2546, 0.5054, 0.3443], ["Si", 0.5018, 0.2546, 0.3473], ["Ge", 0.7494, 0.9988, 0.3468], ["Si", 0.5026, 0.7539, 0.3479], ["Ge", 0.7524, 0.5023, 0.3475], ["Si", 0.1236, 0.1264, 0.3026], ["Si", 0.3764, 0.3736, 0.3026], ["Si", 0.1236, 0.6264, 0.3026], ["Si", 0.3764, 0.8736, 0.3026], ["Si", 0.6236, 0.1264, 0.3026], ["Si", 0.8764, 0.3736, 0.3026], ["Si", 0.6236, 0.6264, 0.3026], ["Si", 0.8764, 0.8736, 0.3026], ["Si", 0.9986, 0.0014, 0.2603], ["Si", 0.2514, 0.2486, 0.2603], ["Si", 0.9986, 0.5014, 0.2603], ["Si", 0.2514, 0.7486, 0.2603], ["Si", 0.4986, 0.0014, 0.2603], ["Si", 0.7514, 0.2486, 0.2603], ["Si", 0.4986, 0.5014, 0.2603], ["Si", 0.7514, 0.7486, 0.2603], ["Ge", 0.1236, 0.3736, 0.2171], ["Si", 0.3764, 0.1264, 0.2171], ["Ge", 0.1236, 0.8736, 0.2171], ["Si", 0.3764, 0.6264, 0.2171], ["Ge", 0.6236, 0.3736, 0.2171], ["Si", 0.8764, 0.1264, 0.2171], ["Ge", 0.6236, 0.8736, 0.2171], ["Si", 0.8764, 0.6264, 0.2171], ["Si", 0.9986, 0.2486, 0.1729], ["Ge", 0.2514, 0.0014, 0.1729], ["Si", 0.9986, 0.7486, 0.1729], ["Ge", 0.2514, 0.5014, 0.1729], ["Si", 0.4986, 0.2486, 0.1729], ["Ge", 0.7514, 0.0014, 0.1729], ["Si", 0.4986, 0.7486, 0.1729], ["Ge", 0.7514, 0.5014, 0.1729], ["Si", 0.1236, 0.1264, 0.1297], ["Si", 0.3764, 0.3736, 0.1297], ["Si", 0.1236, 0.6264, 0.1297], ["Si", 0.3764, 0.8736, 0.1297], ["Si", 0.6236, 0.1264, 0.1297], ["Si", 0.8764, 0.3736, 0.1297], ["Si", 0.6236, 0.6264, 0.1297], ["Si", 0.8764, 0.8736, 0.1297], ["Si", 0.0042, 0.999, 0.0832], ["Si", 0.2533, 0.2474, 0.0877], ["Si", 0.9965, 0.5058, 0.0874], ["Si", 0.2449, 0.7486, 0.0822], ["Si", 0.4971, 0.9989, 0.0886], ["Si", 0.7554, 0.2453, 0.0862], ["Si", 0.4968, 0.4969, 0.0889], ["Si", 0.7526, 0.7457, 0.0886], ["Ge", 0.1244, 0.3787, 0.0473], ["Si", 0.3624, 0.1075, 0.0465], ["Ge", 0.1224, 0.8741, 0.0336], ["Si", 0.3735, 0.6082, 0.042], ["Ge", 0.6106, 0.3597, 0.0478], ["Si", 0.8885, 0.1363, 0.0383], ["Ge", 0.6176, 0.8649, 0.047], ["Si", 0.8788, 0.6322, 0.0431], ["Si", 0.0267, 0.2644, 0.9936], ["Ge", 0.2471, 0.0189, 0.9865], ["Si", 0.9949, 0.7362, 0.9899], ["Ge", 0.3477, 0.4698, 0.9789], ["Si", 0.486, 0.229, 0.0058], ["Ge", 0.774, 0.9675, 0.0076], ["Si", 0.5194, 0.7173, 0.0033], ["Ge", 0.7256, 0.5089, 0.011], ["Ta", 0.872, 0.3667, 0.7938], ["O", 0.0929, 0.961, 0.7254], ["O", 0.8786, 0.8556, 0.9813], ["O", 0.7628, 0.0915, 0.6198], ["Ta", 0.1648, 0.4863, 0.8263], ["O", 0.2264, 0.7358, 0.7196], ["O", 0.737, 0.6925, 0.5683], ["O", 0.7093, 0.7253, 0.9106], ["O", 0.8228, 0.1803, 0.9199], ["O", 0.4559, 0.7623, 0.8729], ["O", 0.6264, 0.2693, 0.8944], ["Hf", 0.62, 0.6543, 0.5168], ["O", 0.2332, 0.8797, 0.8881], ["O", 0.3708, 0.4568, 0.6216], ["Ta", 0.3781, 0.9193, 0.8624], ["O", 0.8344, 0.0046, 0.7335], ["Hf", 0.074, 0.8061, 0.8669], ["O", 0.4644, 0.0282, 0.4797], ["Hf", 0.9382, 0.1486, 0.6073], ["O", 0.9988, 0.4955, 0.4795], ["O", 0.159, 0.2755, 0.4772], ["O", 0.4922, 0.3082, 0.8151], ["O", 0.139, 0.1526, 0.7704], ["Hf", 0.0554, 0.5382, 0.9259], ["O", 0.9547, 0.0578, 0.6656], ["Hf", 0.4444, 0.6571, 0.8156], ["O", 0.6608, 0.4995, 0.886], ["O", 0.3352, 0.6961, 0.6404], ["O", 0.708, 0.3527, 0.7685], ["O", 0.5696, 0.1564, 0.9721], ["Hf", 0.7824, 0.9816, 0.6759], ["O", 0.5439, 0.8062, 0.5125], ["Hf", 0.3039, 0.1851, 0.7897], ["O", 0.356, 0.789, 0.5681], ["O", 0.3492, 0.2659, 0.8945], ["Hf", 0.3878, 0.8966, 0.512], ["O", 0.982, 0.3031, 0.6297], ["O", 0.1119, 0.8482, 0.8086], ["O", 0.0716, 0.0164, 0.6], ["Hf", 0.9229, 0.1031, 0.8732], ["O", 0.8751, 0.8805, 0.4441], ["O", 0.255, 0.5705, 0.5252], ["O", 0.0094, 0.4412, 0.5543], ["Hf", 0.0803, 0.9707, 0.5346], ["O", 0.1085, 0.5209, 0.6727], ["O", 0.0615, 0.7906, 0.5324], ["Ta", 0.1844, 0.6698, 0.6666], ["O", 0.1203, 0.6294, 0.8723], ["O", 0.0825, 0.6114, 0.9838], ["O", 0.135, 0.1745, 0.9744], ["Hf", 0.6386, 0.095, 0.9174], ["O", 0.3777, 0.8333, 0.8035], ["Hf", 0.5351, 0.6423, 0.9136], ["O", 0.4617, 0.7525, 0.958], ["O", 0.8472, 0.2822, 0.4715], ["Ta", 0.827, 0.8544, 0.918], ["O", 0.7612, 0.9813, 0.8805], ["Ta", 0.7232, 0.6827, 0.6248], ["O", 0.5909, 0.0348, 0.6767], ["Hf", 0.346, 0.5992, 0.5782], ["O", 0.3753, 0.3109, 0.9858], ["O", 0.54, 0.5451, 0.4739], ["O", 0.7566, 0.6926, 0.4755], ["O", 0.4946, 0.0076, 0.8929], ["Ta", 0.9797, 0.0816, 0.7583], ["O", 0.8203, 0.5282, 0.8093], ["Hf", 0.5801, 0.132, 0.6164], ["O", 0.0863, 0.1617, 0.8829], ["O", 0.8634, 0.286, 0.8443], ["O", 0.2651, 0.6077, 0.8028], ["O", 0.9745, 0.7301, 0.9345], ["Hf", 0.4261, 0.0921, 0.6981], ["O", 0.1356, 0.6045, 0.5963], ["Hf", 0.0082, 0.4796, 0.6193], ["O", 0.0351, 0.026, 0.4764], ["O", 0.0305, 0.4495, 0.7924], ["O", 0.5428, 0.3891, 0.6993], ["O", 0.4994, 0.5317, 0.7708], ["O", 0.9379, 0.0474, 0.812], ["O", 0.2581, 0.353, 0.8107], ["O", 0.6329, 0.6779, 0.8281], ["Hf", 0.4233, 0.8639, 0.6188], ["O", 0.6203, 0.5475, 0.6407], ["Hf", 0.1847, 0.2708, 0.9174], ["O", 0.5752, 0.7875, 0.6313], ["O", 0.4626, 0.4869, 0.9387], ["Hf", 0.9991, 0.3123, 0.5049], ["O", 0.3289, 0.0586, 0.8309], ["O", 0.4459, 0.2127, 0.6511], ["O", 0.3672, 0.3853, 0.4498], ["Hf", 0.4827, 0.3676, 0.8765], ["O", 0.1312, 0.6457, 0.4481], ["O", 0.7127, 0.9599, 0.9544], ["O", 0.6268, 0.6233, 0.9861], ["O", 0.8908, 0.5149, 0.8944], ["Hf", 0.7899, 0.3646, 0.9114], ["Hf", 0.0874, 0.6098, 0.5292], ["O", 0.6095, 0.3066, 0.6028], ["O", 0.7998, 0.8159, 0.657], ["Hf", 0.1165, 0.9658, 0.6611], ["Ta", 0.7707, 0.6217, 0.8558], ["O", 0.2477, 0.9971, 0.5338], ["O", 0.4281, 0.2289, 0.7421], ["O", 0.433, 0.5399, 0.8625], ["O", 0.3337, 0.0153, 0.7457], ["O", 0.865, 0.5759, 0.6308], ["O", 0.9759, 0.1692, 0.5457], ["O", 0.4883, 0.0082, 0.5864], ["O", 0.3008, 0.8056, 0.4688], ["O", 0.9799, 0.9412, 0.8994], ["O", 0.9967, 0.3478, 0.9509], ["O", 0.6512, 0.1382, 0.4485], ["Ta", 0.5217, 0.4078, 0.6406], ["Ta", 0.5413, 0.3732, 0.7608], ["O", 0.1209, 0.4065, 0.8788], ["O", 0.0807, 0.7973, 0.6514], ["O", 0.2171, 0.4488, 0.9471], ["O", 0.9204, 0.2442, 0.7534], ["O", 0.5096, 0.5748, 0.5605], ["Hf", 0.2302, 0.8676, 0.7634], ["O", 0.31, 0.9782, 0.6596], ["O", 0.762, 0.4196, 0.9669], ["O", 0.8836, 0.7576, 0.8599]]}, "definitions": "The barrier for holes is the channel's valence edge less the insulator's, and that for electrons is the insulator's conduction edge less the channel's. By our own rule, the glass's valence edge passes over one filled level for every 20 anions, which in oxides usually puts it 0.2 to 0.7 eV under the highest, and with nitrogen can put it further. Its conduction edge passes over up to as many empty levels that are spread over fewer than ten atoms.", "run_times": ["r²SCAN and HSE06 on the channel's crystal in our DFT code (8 atoms): 120 s on 16 vCPUs (Intel Xeon).", "melt, quench and vibrations of the glass with PET-MAD, 6 runs (104 atoms): 1,465 to 3,469 s each on 4 vCPUs (AMD EPYC, Intel Xeon).", "r²SCAN relaxation of the glass in our DFT code, 6 runs (104 atoms): 164 to 480 s each on 16 vCPUs (AMD EPYC).", "levels of the glass in our DFT code, once with HSE06 and twice with dielectric-dependent PBE0, 6 runs (104 atoms): 425 to 805 s each on 16 vCPUs (AMD EPYC, Intel Xeon).", "melt and quench of the insulator on the channel with PET-MAD, 10 runs (211 atoms): 519 to 1,513 s each on 16 vCPUs (AMD EPYC, Intel Xeon).", "r²SCAN relaxation of the stack in our DFT code, 10 runs (211 atoms): 161 to 414 s each on 16 vCPUs (AMD EPYC, Intel Xeon)."]}